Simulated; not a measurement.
{"formula": "Tl4I3F", "space_group": "Immm", "property": "Bader charges", "method": {"name": "r²SCAN+rVV10, with Bader's analysis of the density", "program": "our DFT code", "known_error": "In our tests on over 100 crystals, our DFT code's and VASP's mean charges of an element differed by 0.01 e in the median, and by about 0.3 e at most, in perchlorates, where our DFT code's match a calculation with all the electrons."}, "notes": ["A Bader charge is not an oxidation state: in a salt it's usually smaller, and in an alloy it also counts how the atoms share the space.", "Our own script averages the atoms' charges, and gives any maximum of the density on a bond between two like atoms of a non-metal or metalloid to those atoms.", "The values leave out spin–orbit coupling.", "The remaining notes are on the crystal's structure and ground state.", "Without spin–orbit coupling, the gap in r²SCAN+rVV10 of a halide of Tl or Pb is typically about 10% too narrow.", "With spin–orbit coupling a gap in r²SCAN+rVV10 is usually too narrow, so it needn't be nearer the real one than the gap without."], "values": {"mean_charges_e": {"Tl": 0.64, "I": -0.59, "F": -0.8}, "mean_basin_volumes_Å3": {"Tl": 32.2, "I": 50.1, "F": 17.3}}, "structure": {"cell": {"a": 4.734, "b": 7.878, "c": 16.204}, "sites": [["Tl", "8l", 0, 0.2394, 0.3897], ["I", "2a", 0, 0, 0], ["I", "4j", 0.5, 0, 0.2911], ["F", "2c", 0.5, 0.5, 0]], "relaxed_in": "r²SCAN+rVV10", "starting_structure": "a calculated one from the Alexandria database"}, "ground_state": {"method": "r²SCAN+rVV10", "program": "our DFT code", "energy_above_hull_meV_per_atom": 61, "magnetic_order": "none"}, "notes_on_the_results": {"notes": ["The basins leave out 2% of the cell, where the density is under 0.001 electrons per bohr³."]}, "run_times": {"this_property": ["Our DFT code, r²SCAN+rVV10 single point with Bader charges (8 atoms, 135 k-points): 40 s on 4 vCPUs (Intel Xeon)."]}}